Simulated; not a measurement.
{"subject": "Diffusion of one Sb adatom at a B step (with a triangular microfacet) of Cu(111)", "series": ["Adatoms at a B step (with a triangular microfacet) of Cu(111), in which the adatom changes", "Sb adatoms at a B step (with a triangular microfacet) of metals' close-packed faces, in which the substrate's metal changes"], "substrate": "The cell has Cu₉₆ and one adatom, in 10.07 × 11.81 Å at 90°, and is 24.2 Å high. It was cut from the fcc crystal (a = 3.561 Å in r²SCAN+rVV10), with close-packed rows along x, and its lowest 48 atoms are held. The slab is the vicinal (3 3 2) face, whose straight steps have no kinks and lie only five or six rows apart. The clean slab was relaxed in each semilocal method, also from one random shake, which found nothing lower by over 0.02 eV. No other reconstruction was tried, whatever the real face does.", "method": {"r²SCAN+rVV10": "Plane-wave PAW in the DFT code, with a cutoff of 450 eV (the middle of a smooth one), 3 × 3 k-points centred on Γ, Gaussian smearing of 0.15 eV extrapolated to zero, and a dipole correction. Sites and saddles were run without spin, unless a test of each found a lower magnetic state. Each site and saddle is converged to 0.03 eV/Å on DFT's own forces, and each saddle's DFT curvature along its path is negative or nearly zero, unless a doubt says otherwise. Forces had an SCF tolerance of 1e-6 eV an atom, which is looser than the default. Each energy had the default, and the program's search for lower electronic states.", "PBEsol": "Converged in the same way at its own lattice constant (+0.1%), with a cutoff of 420 eV. Its points began at r²SCAN+rVV10's, and it had no search of its own for other sites or paths.", "RPBE": "Converged in the same way at its own lattice constant (+3.2%), with a cutoff of 420 eV. Its points began at r²SCAN+rVV10's, and it had no search of its own for other sites or paths.", "search": "The learned potential PET-MAD-S v1.6.0, corrected to this case's 27 r²SCAN+rVV10 points, proposed the structures. From 17 unlike places it found 5 sites and traced 4 paths between sites, and 2 exchanges with one surface atom, of which DFT followed the lowest if it came within about 0.6 eV of the hops. Every energy here is DFT's, but which sites a saddle joins, and the stability of each point in other directions, rest on that corrected potential.", "left_out": "The energies have no zero-point or thermal part, and no spin–orbit coupling. The cell is neutral, and the surface has no defects but those named."}, "known_errors": ["Against 5 measured barriers along steps, r²SCAN+rVV10's median error is 35% (0.27 eV), and against 10 measured Ehrlich–Schwoebel barriers it is 0.15 eV (120% of their mean size), with 0.68 eV the worst. PBEsol's are 39% and 136%, and RPBE's 30% and 98%. Always guessing the median measured value would err by 18% and 0.05 eV (44%), so both miss our marks. It was noticed afterwards that one measured descent probably counts from a trap at the step's brink. Counted so, r²SCAN+rVV10's median error falls to 0.10 eV (85%), which still misses. Real steps have kinks, at which descent can be easier. On flat faces, mostly of metals, r²SCAN+rVV10's barriers have a median error of 26% against 87 measurements, which misses our mark of 20%.", "Against 26 measured adsorption energies of metal atoms, nearly all on metals, r²SCAN+rVV10's median error is 26% (0.53 eV; always guessing the measured median gives 15%), and it binds too strongly in 21. That misses our mark of 10%.", "A harder search from other starts, begun on another potential, was made for 7 random cases of this sort (1 slower one had not ended, and may do worse). It changed none of 27 barriers by over 0.03 eV, and 1 more had a value in only one of the searches. Rearranged structures are only met by chance, and it met one over 0.1 eV below the usual search's lowest in none of those cases.", "In 4 random cases at steps, one more layer with a finer k-mesh and more vacuum changed barriers by a mean of 0.02 eV (4% of their mean size) and at most 0.05 eV, and adsorption energies by a mean of 0.01 eV (1% or less of their mean size) and at most 0.01 eV. It changed one case's Ehrlich–Schwoebel barriers by more, from +0.09 to -0.06 eV by a hop, and from -0.07 to -0.16 by exchange. Wider terraces weren't tried. "], "meanings": "An adsorption energy is from the clean slab and the free atom, and is negative where the atom binds. The terrace's hop runs along the step, between the first and second rows behind the edge's own. A barrier for descending counts from the lowest site at the brink, or from the terrace's if the brink has none. An Ehrlich–Schwoebel barrier is the descent's saddle less that of the terrace's hop. In an exchange the adatom takes the place of an atom of the edge, and pushes it out to the step's foot. Exchange on the terrace and along the foot isn't covered, though on some (100) faces it is the terrace's easier move.", "energies_eV": {"barrier for hopping on the terrace": {"r²SCAN+rVV10": 0.032, "PBEsol": 0.036, "RPBE": 0.03}, "barrier for hopping along the step's foot": {"r²SCAN+rVV10": 0.385, "PBEsol": 0.376, "RPBE": 0.344}, "barrier for descending by a hop": {"r²SCAN+rVV10": 0.704, "PBEsol": 0.706, "RPBE": 0.622}, "Ehrlich–Schwoebel barrier, by a hop": {"r²SCAN+rVV10": 0.614, "PBEsol": 0.613, "RPBE": 0.516}, "barrier for descending by exchange": {"r²SCAN+rVV10": 0.021, "PBEsol": 0.024, "RPBE": 0.019}, "Ehrlich–Schwoebel barrier, by exchange": {"r²SCAN+rVV10": -0.069, "PBEsol": -0.07, "RPBE": -0.087}, "energy at the step's foot, from the terrace": {"r²SCAN+rVV10": -0.749, "PBEsol": -0.746, "RPBE": -0.578}, "adsorption energy at the step's foot": {"r²SCAN+rVV10": -4.142, "PBEsol": -4.35, "RPBE": -3.251}}, "agreement_between_methods": ["The barrier for hopping along the step's foot spans 0.041 eV among these 3 methods, or 11% of their mean size.", "The adsorption energy at the step's foot spans 1.099 eV among these 3 methods, or 28% of their mean size.", "Of descent by a hop and descent by exchange, descent by exchange is lower in r²SCAN+rVV10, PBEsol and RPBE.", "They agree on the sign of each energy that more than one of them gives."], "rates_per_second": {"about": "At 25, 100, 250 and 400 °C, for crossing one copy of that saddle from the site that its barrier counts from, by transition-state theory with no tunnelling or recrossing. Every method takes r²SCAN+rVV10's prefactors, which treat the adatom alone, on a held slab, as a quantum harmonic oscillator. The prefactors haven't been checked against measurements, and an error of 0.1 eV in a barrier changes a rate 49-fold at 25 °C and 5.6-fold at 400 °C.", "hopping on the terrace": {"prefactor": "1.6e12, 1.6e12, 1.6e12, 1.6e12 (from vibrations of 2.0, 2.0 and 4.8 THz at the site, and 2.5 and 4.8 THz across the saddle)", "note": "The barrier is under 3 kT from 25 °C in r²SCAN+rVV10, PBEsol and RPBE. The motion is then no longer by separate hops, and the rate is only a scale.", "r²SCAN+rVV10": "4.6e11, 6.0e11, 7.9e11, 9.3e11", "PBEsol": "4.0e11, 5.3e11, 7.3e11, 8.7e11", "RPBE": "5.0e11, 6.3e11, 8.3e11, 9.6e11", "fastest_over_slowest": "1.3, 1.2, 1.1, 1.1"}, "hopping along the step's foot": {"prefactor": "1.7e12, 1.7e12, 1.7e12, 1.7e12 (from vibrations of 2.1, 3.2 and 3.8 THz at the site, and 3.8 and 3.9 THz across the saddle)", "r²SCAN+rVV10": "5.3e5, 1.1e7, 3.4e8, 2.2e9", "PBEsol": "7.6e5, 1.4e7, 4.1e8, 2.6e9", "RPBE": "2.6e6, 3.9e7, 8.3e8, 4.6e9", "fastest_over_slowest": "4.9, 3.6, 2.5, 2"}, "descending by a hop": {"prefactor": "1.2e12, 1.2e12, 1.2e12, 1.2e12 (from vibrations of 1.2, 2.9 and 4.8 THz at the site, and 2.9 and 4.8 THz across the saddle)", "r²SCAN+rVV10": "1.5e0, 3.8e2, 2.0e5, 6.5e6", "PBEsol": "1.4e0, 3.5e2, 1.9e5, 6.3e6", "RPBE": "3.7e1, 4.8e3, 1.2e6, 2.7e7", "fastest_over_slowest": "26, 14, 6.4, 4.3"}, "descending by exchange": {"prefactor": "1.6e12, 1.6e12, 1.6e12, 1.6e12 (assumed to be that for hopping on the terrace, so these rates may be tenfold off or more)", "note": "The barrier is under 3 kT from 25 °C in r²SCAN+rVV10, PBEsol and RPBE. The motion is then no longer by separate hops, and the rate is only a scale.", "r²SCAN+rVV10": "7.1e11, 8.4e11, 1.0e12, 1.1e12", "PBEsol": "6.3e11, 7.6e11, 9.5e11, 1.1e12", "RPBE": "7.7e11, 8.9e11, 1.1e12, 1.2e12", "fastest_over_slowest": "1.2, 1.2, 1.1, 1.1"}}, "sites_and_saddles_in_r²SCAN+rVV10": {"terrace site": {"nearest_neighbours_A": "3 Cu at 2.51", "distance_beyond_the_edge's_row_A": -2.84, "height_over_the_edge's_row_A": 2.07, "most_displaced_atom_of_the_slab": "Cu, by 0.08 Å", "adatom's_Bader_charge_e": 0.07, "adatom's_Hirshfeld_moment_muB": 0.0, "change_in_the_work_function_eV": 0.02, "atoms_around_the_adatom_A": "Sb 0.00 0.00 0.00; Cu 0.00 -1.15 -2.23; Cu 1.33 1.09 -1.83; Cu -1.33 1.09 -1.83; Cu 0.00 3.14 -1.52; Cu 2.51 -1.08 -2.17; Cu -2.51 -1.08 -2.17"}, "saddle on the terrace": {"energy_over_the_terrace_site_eV": 0.032, "nearest_neighbours_A": "1 Cu at 2.47, 1 Cu at 2.48, 1 Cu at 2.65", "distance_beyond_the_edge's_row_A": -3.36, "height_over_the_edge's_row_A": 2.07, "most_displaced_atom_of_the_slab": "Cu, by 0.13 Å", "adatom's_Bader_charge_e": 0.06, "adatom's_Hirshfeld_moment_muB": 0.0, "change_in_the_work_function_eV": 0.02, "adatom's_rough_share_of_the_motion_along_the_path": 0.82, "atoms_around_the_adatom_A": "Sb 0.00 0.00 0.00; Cu -0.97 -0.64 -2.18; Cu 0.41 1.68 -1.77; Cu 1.60 -0.57 -2.03; Cu -2.10 1.52 -1.66; Cu 0.35 -2.72 -2.46; Cu 2.89 1.58 -1.73; Cu 0.35 0.52 -4.00; Cu -3.44 -0.58 -2.12; Cu -0.90 3.72 -1.45"}, "site at the brink": {"energy_over_the_terrace_site_eV": -0.058, "nearest_neighbours_A": "1 Cu at 2.46, 1 Cu at 2.47, 1 Cu at 2.76, 1 Cu at 2.77", "distance_beyond_the_edge's_row_A": -0.92, "height_over_the_edge's_row_A": 1.97, "most_displaced_atom_of_the_slab": "Cu, by 0.31 Å", "adatom's_Bader_charge_e": 0.02, "adatom's_Hirshfeld_moment_muB": 0.0, "change_in_the_work_function_eV": 0.09, "atoms_around_the_adatom_A": "Sb 0.00 0.00 0.00; Cu 0.69 1.54 -1.79; Cu -0.74 -0.98 -2.14; Cu -1.83 1.20 -1.69; Cu 1.78 -0.82 -1.95; Cu 3.14 1.28 -1.76; Cu -3.21 -0.88 -2.07; Cu 0.58 -3.02 -2.44; Cu 0.57 0.27 -3.94"}, "saddle of the descent by a hop": {"energy_over_the_terrace_site_eV": 0.646, "nearest_neighbours_A": "2 Cu at 2.41", "distance_beyond_the_edge's_row_A": 0.96, "height_over_the_edge's_row_A": 1.75, "most_displaced_atom_of_the_slab": "Cu, by 0.11 Å", "adatom's_Bader_charge_e": 0.06, "adatom's_Hirshfeld_moment_muB": 0.0, "change_in_the_work_function_eV": 0.13, "adatom's_rough_share_of_the_motion_along_the_path": 0.96, "atoms_around_the_adatom_A": "Sb 0.00 0.00 0.00; Cu 1.36 -0.62 -1.89; Cu -1.36 -0.62 -1.89; Cu 0.00 -2.72 -2.16; Cu 0.00 0.55 -3.63; Cu 3.80 -0.63 -1.89; Cu -3.80 -0.63 -1.89"}, "saddle of the descent by exchange": {"energy_over_the_terrace_site_eV": -0.037, "nearest_neighbours_A": "1 Cu at 2.45, 1 Cu at 2.49, 1 Cu at 2.66, 1 Cu at 2.78", "distance_beyond_the_edge's_row_A": -0.8, "height_over_the_edge's_row_A": 1.86, "most_displaced_atom_of_the_slab": "Cu, by 0.63 Å", "adatom's_Bader_charge_e": 0.01, "adatom's_Hirshfeld_moment_muB": 0.0, "change_in_the_work_function_eV": 0.08, "adatom's_rough_share_of_the_motion_along_the_path": 0.22, "atoms_around_the_adatom_A": "Sb 0.00 0.00 0.00; Cu -0.48 1.74 -1.66; Cu 0.93 -1.12 -2.02; Cu -1.60 -0.96 -1.89; Cu 1.99 1.08 -1.62; Cu -2.89 1.15 -1.68; Cu -0.38 0.17 -3.81; Cu -0.39 -3.16 -2.36; Cu 3.40 -1.01 -1.99"}, "site at the step's foot": {"energy_over_the_terrace_site_eV": -0.749, "nearest_neighbours_A": "2 Cu at 2.61, 2 Cu at 2.62, 1 Cu at 2.69", "distance_beyond_the_edge's_row_A": 2.31, "height_over_the_edge's_row_A": 0.25, "most_displaced_atom_of_the_slab": "Cu, by 0.09 Å", "adatom's_Bader_charge_e": 0.0, "adatom's_Hirshfeld_moment_muB": 0.0, "change_in_the_work_function_eV": 0.04, "atoms_around_the_adatom_A": "Sb 0.00 0.00 0.00; Cu -1.28 -2.20 -0.60; Cu 1.28 -2.20 -0.60; Cu 1.28 1.09 -2.00; Cu -1.29 1.09 -2.00; Cu 0.00 -1.07 -2.47; Cu 0.00 3.22 -1.66; Cu 2.52 -1.04 -2.39; Cu -2.52 -1.04 -2.39"}, "saddle along the step's foot": {"energy_over_the_terrace_site_eV": -0.365, "nearest_neighbours_A": "1 Cu at 2.45, 1 Cu at 2.46, 2 Cu at 2.86", "distance_beyond_the_edge's_row_A": 2.28, "height_over_the_edge's_row_A": 0.26, "most_displaced_atom_of_the_slab": "Cu, by 0.20 Å", "adatom's_Bader_charge_e": 0.05, "adatom's_Hirshfeld_moment_muB": 0.0, "change_in_the_work_function_eV": 0.02, "adatom's_rough_share_of_the_motion_along_the_path": 0.91, "atoms_around_the_adatom_A": "Sb 0.00 0.00 0.00; Cu 0.00 -2.38 -0.57; Cu 0.00 1.22 -2.13; Cu -1.25 -1.00 -2.37; Cu 1.25 -1.00 -2.37; Cu -2.49 -2.18 -0.61; Cu 2.49 -2.18 -0.61; Cu -2.51 1.11 -2.00; Cu 2.51 1.11 -2.00; Cu -1.28 3.27 -1.68; Cu 1.28 3.27 -1.68"}}, "clean_surface": {"work_function_eV": {"r²SCAN+rVV10": 4.74, "PBEsol": 4.77, "RPBE": 4.43}}, "free_atom": {"moment_muB": {"r²SCAN+rVV10": 3.0, "PBEsol": 3.0, "RPBE": 3.0}}, "run_times": ["r²SCAN+rVV10 relaxation of a bulk metal in the DFT code (1 atoms): 8 s on 8 vCPUs (AMD EPYC).", "r²SCAN+rVV10 relaxation of a clean slab (96 atoms): 491 s on 16 vCPUs (AMD EPYC).", "search for sites and paths on the learned potential PET-MAD-S v1.6.0 (97 atoms): 536 s on 8 vCPUs (AMD EPYC).", "r²SCAN+rVV10 single points that steer the search in the DFT code, 5 runs (97 atoms): 11 to 25 s each on one H100.", "search for sites and paths on the learned potential PET-MAD-S v1.6.0, corrected to the DFT points so far, 4 runs (97 atoms): 189 to 507 s each on 8 vCPUs (AMD EPYC, Intel Xeon).", "r²SCAN+rVV10 points that settle a minimum, and its search for lower states, in the DFT code, 3 runs (97 atoms): 46 to 55 s each on one H100.", "r²SCAN+rVV10 points that settle a saddle, and its search for lower states, in the DFT code, 4 runs (97 atoms): 50 to 64 s each on one H100.", "r²SCAN+rVV10 single point of a clean slab, with the search for lower states, in the DFT code (96 atoms): 538 s on 16 vCPUs (AMD EPYC).", "r²SCAN+rVV10 states of a free atom in the DFT code (1 atoms): 40 s on 8 vCPUs (AMD EPYC).", "r²SCAN+rVV10 single points for the adatom's vibrations in the DFT code, 6 runs (97 atoms): 24 to 38 s each on one H100.", "PBEsol relaxation of a bulk metal in the DFT code (1 atoms): 7 s on 8 vCPUs (AMD EPYC).", "PBEsol relaxation of a clean slab, 2 runs (96 atoms): 31 to 380 s each on 16 vCPUs (AMD EPYC).", "PBEsol single point of a clean slab, with the search for lower states, in the DFT code (96 atoms): 314 s on 16 vCPUs (AMD EPYC).", "PBEsol states of a free atom in the DFT code (1 atoms): 12 s on 8 vCPUs (AMD EPYC).", "PBEsol points that settle a minimum, and its search for lower states, in the DFT code, 3 runs (97 atoms): 39 to 42 s each on one H100.", "PBEsol points that settle a saddle, and its search for lower states, in the DFT code, 4 runs (97 atoms): 36 to 42 s each on one H100.", "RPBE relaxation of a bulk metal in the DFT code (1 atoms): 6 s on 8 vCPUs (AMD EPYC).", "RPBE relaxation of a clean slab, 2 runs (96 atoms): 41 to 372 s each on 16 vCPUs (AMD EPYC).", "RPBE single point of a clean slab, with the search for lower states, in the DFT code (96 atoms): 398 s on 16 vCPUs (AMD EPYC).", "RPBE states of a free atom in the DFT code (1 atoms): 14 s on 8 vCPUs (AMD EPYC).", "RPBE points that settle a minimum, and its search for lower states, in the DFT code, 3 runs (97 atoms): 32 to 50 s each on one H100.", "RPBE points that settle a saddle, and its search for lower states, in the DFT code, 4 runs (97 atoms): 42 to 63 s each on one H100."]}